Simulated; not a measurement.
{"formula": "CuGaO2", "space_group": "Pna2_1", "property": "vacancy", "of": {"defect": "Cu vacancy", "charge": 0}, "method": {"name": "r²SCAN supercell, relaxed in a fixed cell", "program": "dft", "known_error": "In 25 pure metals the vacancy's energy was 0.3 eV from the measured one on average and up to 1.1 eV off, and five vacancies other than O's in compounds with a gap were 0.2 to 1.1 eV too low; no alloy or metallic compound was checked, and of magnetic compounds only two oxides, whose O vacancies were 0.3 and 0.9 eV too high."}, "notes": ["Only the neutral defect was calculated, though in a crystal with a gap a charged one may cost less.", "The remaining notes are on the crystal's structure and ground state.", "r²SCAN binds monovalent Cu in oxides too weakly against divalent Cu and the metal, by about 0.1 eV for each Cu atom in our test against measurement. So it makes Cu₂O unstable against CuO and Cu, though the real one is stable.", "r²SCAN puts Cu's and Ag's filled d levels too high, so such a compound's gap is typically 0.8 to 1.5 eV too narrow, and can close."], "structure": {"cell": {"a": 5.5, "b": 6.618, "c": 5.236}, "sites": [["Cu", "4a", 0.0133, 0.1201, 0], ["Ga", "4a", 0.0799, 0.6229, -0.0384], ["O", "4a", 0.0584, 0.6032, 0.6083], ["O", "4a", 0.1001, 0.1548, 0.5669]], "relaxed_in": "r²SCAN", "starting_structure": "a calculated one from the Materials Project"}, "values": {"formation_energy_with_its_atom_put_in_its_element_eV": null, "element_as": null, "change_of_net_moment_muB": null}, "ground_state": {"method": "r²SCAN", "program": "dft", "energy_above_hull_meV_per_atom": 174, "magnetic_order": "none"}, "notes_on_the_results": {"notes": ["Its energy isn't settled. Of the 21 atoms over 5.0 Å away, it moves 1 by more than the 0.5 Å that is allowed. The largest such move is Cu's 0.55 Å, so the supercell may be too small for it, or the crystal unstable. In a supercell of 64 atoms that repeats every 10.1 Å, the calculation gave −0.65 eV for the vacancy, against fcc Cu (space group Fm-3m). The vacancy is set against the supercell relaxed without it, which lies 0.02 eV above the undistorted crystal. The cell's net moment changed by 1.00 μB. A lone vacancy's energy in this crystal may be very different, so nothing here counts as a value. A learned potential (PET-OMat) gave DFT its first guess.", "The remaining notes are on the crystal's structure and ground state.", "The crystal lies 174 meV per atom above another structure of this formula, one from the Materials Project in space group R-3m."]}, "run_times": {"this_property": ["The learned potential PET-OMat, relaxations of a supercell with a vacancy (63 atoms, 1 defect position): 54 s on 16 vCPUs (AMD EPYC).", "r²SCAN relaxation in a fixed cell, 5 runs (16 k-points): from 61 s (64 atoms, 7 steps) to 1.8 min (63 atoms, spin-polarised, 4 steps) on 16 vCPUs (AMD EPYC), summing to 7.0 min.", "r²SCAN single point, 7 runs: from 60 s (63 atoms, 16 k-points, spin-polarised) to 8.0 min (63 atoms, 72 k-points, spin-polarised) on 16 vCPUs (AMD EPYC), summing to 15 min.", "r²SCAN single point, 2 runs (16 atoms): 15 s (64 k-points) and 35 s (288 k-points) on 4 vCPUs (AMD EPYC).", "Together these used 6.3 vCPU-hours.", "Its runs, timed or not, include those on the perfect crystal, but not any shared ones behind its element's energy."]}}